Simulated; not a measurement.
{"reaction": "[Ru(SO₄)₂(H₂O)₄]⁻ ⇌ [Ru(SO₄)₂(OH)(H₂O)₃]²⁻ + H⁺", "what": "Loss of a proton from Ru(III) with 2 × sulfate, at a net charge of −1", "ligand": {"name": "sulfate", "as_a_neutral_molecule": "H₂SO₄", "SMILES_without_its_movable_protons,_and_with_its_donors_numbered": "[O-:1]S([O-:2])(=[O:3])=[O:4]"}, "about": "An equilibrium in water at 25 °C and infinite dilution, of the sort that decides what wet etches, cleans and polishes dissolve and keep in solution. A complex here has one central atom, and is given in its lowest form found, with whatever number of bound waters that has. Ions and ligands are crossed to fill series, so many of these species would really precipitate, polymerise or react further, or form too slowly to be seen, and none of that is considered.", "series": ["Loss of a proton from M(III) with 2 × sulfate, at a net charge of −1", "Loss of a proton from Ru(III) with 2 × L, at a net charge of −1", "Loss of a proton from Ru(III) with n × sulfate, at a net charge of +3 − 2n", "Loss of a proton from Ru(III) with 2 × sulfate, at a net charge of q"], "method": {"solvent": "There are two models of the water, both inside a continuum. The fuller one gives each solute 12 explicit outer waters, beyond any that are bound to its centre. The other has no outer waters. The continuum has no hydrogen bonds, and hydrates small or highly charged ions too weakly, so without outer waters a reaction that neutralises charge is often too favourable by many powers of ten.", "structures": "The learned potential OrbMol-v2, with a cheap continuum and corrections from DFT, searched the number of bound waters, the donors, the protons' places, the shape and the conformation. The lowest forms were then relaxed in B3LYP-D4 by PySCF, in C-PCM water with SMD's radii, with def2-SVP on H to F, def2-TZVP on heavier atoms (less the main groups' f functions), and diffuse functions on N, chalcogens and halogens. They were ranked by their free energy in ωB97M-V, the main method, less 8 kJ/mol for each bound water, which is our estimate of its gain from outer waters. The lowest was given outer waters, as were any close second and any likely form with one or two more bound waters, which may last only among outer ones. The lowest of those was then taken, by that method and the potential's vibrations, or by DFT's own where those were in doubt. It's used in every method. The model with no outer waters uses the form from which that cluster was begun, which needn't be its own lowest. Except under its clusters, a species is described below as it is with no outer waters.", "outer_waters": "The learned potential searched about 250 arrangements of the outer waters on that form, and B3LYP-D4 relaxed the whole of the likeliest cluster in which the solute keeps its protons and ligands. Its vibrations are from one-sided differences of DFT's forces, less the potential's estimate of their anharmonic error. A solute X has the chemical potential of X(H₂O)₁₂, less that of (H₂O)₁₂ at a twelfth of the liquid's concentration. One minimum so stands for the liquid's many arrangements. Bound waters may come off as it relaxes, which leaves more than 12 outer ones, and those further ones are subtracted at water's own chemical potential. The solute's conformation isn't searched again among the waters, so it may keep an inner hydrogen bond that they would really open. A free ligand, or an ion with only water's ligands, usually has the mean of two or three independent searches. Any CCSD(T) value with outer waters is ωB97M-V's, plus what CCSD(T) changes in the reaction without them, in which each proton is for this counted as H₃O⁺ less H₂O. There is none if a species has another form among the waters.", "free_energies": "All methods share the terms for nuclear motion: a rigid rotor with B3LYP-D4's unscaled harmonic vibrations, from differences of its forces, with Grimme's free-rotor entropy for modes under about 100 cm⁻¹. Small imaginary wavenumbers, which waters' nearly free turns often give, count as real. The terms include the spin's multiplicity and the symmetry number, which for a complex and its clusters is that of its donors on the nearest ideal polyhedron, halved if it's chiral and its ligand isn't. A linear complex has the whole molecule's, if that is larger. Other forms, conformers and orbital degeneracy aren't counted. Solutes are at 1 mol/L, and water is the pure liquid.", "stand_ins": "So it searched again, with a closed-shell element standing in for the centre, for the forms and outer waters of [Ru(SO₄)₂(H₂O)₄]⁻, and for the forms and outer waters of [Ru(SO₄)₂(OH)(H₂O)₃]²⁻. DFT relaxed both results with the real element, and the second was taken if it was clearly lower or a new form.", "energies": "Final energies are single points by PySCF, in the def2-TZVPD basis with density fitting, in SMD's continuum of water at 25 °C, with SMD18's radii for Br and I and at least 2 Å for each metal. Elements past Kr have def2's scalar-relativistic core potentials, and there is no other relativity, no spin–orbit coupling and no counterpoise correction. The second continuum is C-PCM, with 1.2 times the van der Waals radii (1.32 Å for H, and at least 2.4 Å for metals) and no surface tensions. The values in a vacuum are on the same structures. There most ions with two or more negative charges don't bind their last electrons, which only the basis holds in. Open shells are unrestricted. Several fillings of the centre's open shell were tried where its levels lie close.", "water": "With outer waters, a water molecule's chemical potential is the step from (H₂O)₁₂ to (H₂O)₁₃, by the means of about 16 searches of each. Without them, it's that of one molecule in the continuum, at 55.34 mol/L.", "protons": "With outer waters, the proton's chemical potential is calculated, as the step from (H₂O)₁₂ to H⁺(H₂O)₁₂. Without them it isn't calculated: its hydration free energy is −1112.5 kJ/mol, which Tissandier and colleagues derived from measurements (as given by Kelly, Cramer and Truhlar, J. Phys. Chem. B 111, 408).", "properties": "Charges, spins and Wiberg's bond orders are of ωB97M-V's orbitals in SMD, in intrinsic atomic orbitals that are built on the free atoms' Hartree–Fock orbitals. The frontier levels are that calculation's too, where the lowest empty one is often a diffuse state, and the dipole is about the centre of mass.", "tests": "Of 464 species that were searched again with twice the starts, 13 came out over 14 kJ/mol lower with outer waters, which is 2.5 powers of ten in a constant, and 13 as much higher. The largest fall was 25 kJ/mol. Of 925 searches of outer waters on ions that had several, 1 ended over 25 kJ/mol above their middle one, or the lower of two. Such a stray is left out, but wouldn't be noticed in a complex with a ligand, which nearly always has only one. In 189 reactions with no outer waters, ωB97M-V/def2-QZVPPD was 2.9 kJ/mol from the main method on average (4.2% of their free energies' mean size). In 189 reactions with no outer waters, ωB97M-V by Psi4 was 0.9 kJ/mol from the main method on average (1.3% of their free energies' mean size).", "runs": "The runs below include those on rival forms, whose warnings needn't apply to the forms that are used."}, "results": [{"model": "with 12 outer waters", "equation": "[Ru(SO₄)₂(H₂O)₄]⁻ ⇌ [Ru(SO₄)₂(OH)(H₂O)₃]²⁻ + H⁺", "known_error": "Against 183 pKa values of complexes and oxoacids that were measured, or follow from measured constants, ωB97M-V's values with 12 outer waters were 1.6 powers of ten off on average (26% of their mean size), with a mean error of −0.3. The other methods' average misses were: PBE0-D3(BJ) 2.2, r²SCAN-D4 2.6, CCSD(T) 2.1 (on 81). Between like-charged cases that differ only in the ion or the ligand, the 1548 changes were off by 55% of their measured mean size, and 90% of the 1221 of a power of ten or more had the right sign. Within one oxidation state, the 563 changes were off by 80% of their measured mean size, and 85% of the 362 of a power of ten or more had the right sign. The check of ωB97M-V, whose marks were 2 powers of ten, 50% and 85%, was missed. For the 29 with this case's charges, the mean error was +0.0, with a standard deviation of 1.6. For the 3 with this ion, the mean error was −2.0. Too few have this ligand to give an error for those.", "scatter": "Independent searches of one solute's outer waters scatter by about 6 kJ/mol, which here is a standard deviation of about 1.4 in the value.", "pKa": {"ωB97M-V": 6.9, "PBE0-D3(BJ)": 5.9, "r²SCAN-D4": 6.0}, "agreement": "The 3 methods agree in sign, and span 1.0, or 14% of ωB97M-V's value. They share the structures and the model of the water, whose errors aren't in that spread."}, {"model": "with no outer waters", "equation": "[Ru(SO₄)₂(H₂O)₄]⁻ ⇌ [Ru(SO₄)₂(OH)(H₂O)₃]²⁻ + H⁺", "known_error": "Against 184 pKa values of complexes and oxoacids that were measured, or follow from measured constants, ωB97M-V's values with no outer waters were 3.7 powers of ten off on average (61% of their mean size), with a mean error of −1.6. The other methods' average misses were: PBE0-D3(BJ) 3.7, r²SCAN-D4 3.6, LC-ωPBE-D3(BJ) 3.8, CCSD(T) 4.3 (on 98). Between like-charged cases that differ only in the ion or the ligand, the 1583 changes were off by 91% of their measured mean size, and 87% of the 1256 of a power of ten or more had the right sign. Within one oxidation state, the 564 changes were off by 118% of their measured mean size, and 85% of the 363 of a power of ten or more had the right sign. The check of ωB97M-V, whose marks were 2 powers of ten, 50% and 85%, was missed. For the 29 with this case's charges, the mean error was +2.8, with a standard deviation of 2.9. For the 3 with this ion, the mean error was −3.6. Too few have this ligand to give an error for those.", "pKa": {"ωB97M-V": 1.8, "PBE0-D3(BJ)": 4.8, "r²SCAN-D4": 3.6, "LC-ωPBE-D3(BJ)": 4.8}, "agreement": "The 4 methods agree in sign, and span 3.0, or 167% of ωB97M-V's value. They share the structures and the model of the water, whose errors aren't in that spread.", "in_another_continuum": {"ωB97M-V in C-PCM": 1.3}}], "free_energy's_parts_kJ_per_mol": {"ωB97M-V energy in a vacuum": 1582.2, "ωB97M-V SMD solvation": -404.8, "the protons' cited hydration": -1112.5, "B3LYP-D4 nuclear motion, with spin and symmetry": -54.4, "total with no outer waters": 10.5, "ωB97M-V change to the model with outer waters": 29.2, "total with 12 outer waters": 39.7}, "species": [{"species": "[Ru(SO₄)₂(H₂O)₄]⁻", "spin": "doublet", "spins_tried": ["doublet", "quartet"], "ωB97M-V_⟨S²⟩": 0.753, "coordination_number": 6, "shape": "octahedral", "opposite_each_other": ["H₂O and H₂O", "H₂O and sulfuryl O of SO₄", "H₂O and sulfuryl O of SO₄"], "bonds_to_the_centre": [{"donor": "sulfuryl O of SO₄", "B3LYP-D4_lengths_Å": [2.008, 2.012], "ωB97M-V_bond_orders": [0.5, 0.5]}, {"donor": "H₂O", "B3LYP-D4_lengths_Å": [2.076, 2.081, 2.095, 2.102], "ωB97M-V_bond_orders": [0.35, 0.35, 0.35, 0.34]}], "ωB97M-V_charges_e": {"Ru": 1.35, "SO₄, on average": -1.45, "H₂O, on average": 0.14}, "ωB97M-V_spin_on_the_centre": 0.9, "most_positive_proton": {"on": "O", "ωB97M-V_charge_e": 0.44, "B3LYP-D4_bond_length_Å": 0.973}, "ωB97M-V_levels_eV": {"highest filled": -9.537, "lowest empty": -0.975}, "ωB97M-V_dipole_D": 18.98, "ωB97M-V_SMD_solvation_energy_kJ_per_mol": -398.7, "B3LYP-D4_zero_point_energy_kJ_per_mol": 365.5, "symmetry_number": 2, "searched": {"relaxations by the learned potential": 4312, "constitutions ranked by DFT": 377, "forms that DFT began to relax": 69}, "other_forms": [{"form": "[Ru(SO₄)₂(H₂O)₃]⁻", "spin": "doublet", "shape": "octahedral", "donors": {"sulfuryl O of SO₄": 3, "H₂O": 3}, "free_energy_above_it_with_no_outer_waters_kJ_per_mol": {"ωB97M-V": 15.2, "PBE0-D3(BJ)": 19.0, "r²SCAN-D4": 20.3, "LC-ωPBE-D3(BJ)": 15.7}}], "B3LYP-D4_harmonic_wavenumbers_cm⁻¹": "46 55 71 125 130 146 154 171 186 195 219 238 246 267 274 276 291 387 398 410 419 427 430 442 448 452 456 481 491 566 566 602 605 641 649 744 752 759 765 809 860 955 961 984 989 995 1000 1091 1096 1189 1193 1591 1594 1601 1615 3115 3124 3164 3188 3752 3754 3755 3758", "B3LYP-D4_atoms_Å": "Ru 0.000 0.000 0.000; O 1.140 -1.657 -0.059; S 0.985 -2.748 -1.157; O -0.406 -3.250 -1.050; O 1.197 -2.091 -2.465; O 1.976 -3.772 -0.875; O 0.825 3.141 1.097; S 1.981 2.223 0.973; O 1.606 1.198 -0.137; O 3.190 2.895 0.528; O 2.178 1.462 2.225; O -0.152 0.125 -2.093; O -1.694 -1.208 -0.028; O 0.114 -0.166 2.086; O -1.183 1.690 0.236; H -1.591 2.017 -0.585; H -1.418 -2.092 -0.416; H -0.668 0.193 2.538; H 0.373 -0.640 -2.468; H 0.263 0.935 -2.438; H -2.067 -1.389 0.852; H -0.587 2.419 0.583; H 0.891 0.387 2.384", "its_clusters_with_outer_waters": [{"hydrogen_bonds_given_to_the_outer_waters": 3, "hydrogen_bonds_taken_from_them": 10, "ωB97M-V_charge_on_them_e": -0.12, "B3LYP-D4_bonds_to_the_centre_Å": {"sulfuryl O of SO₄": [2.019, 2.029], "H₂O": [2.056, 2.056, 2.09, 2.104]}, "ωB97M-V_chemical_potential_less_that_with_no_outer_waters_kJ_per_mol": -29.7}], "the_first_cluster's_B3LYP-D4_atoms_Å": "Ru 0.000 0.000 0.000; O 1.398 -1.466 -0.116; S 1.533 -2.418 -1.330; O 0.213 -3.068 -1.519; O 1.858 -1.589 -2.506; O 2.582 -3.372 -1.000; O 0.341 3.111 1.405; S 1.631 2.499 1.023; O 1.338 1.506 -0.134; O 2.579 3.466 0.488; O 2.178 1.706 2.142; O -0.178 0.152 -2.077; O -1.432 -1.475 -0.014; O 0.222 -0.168 2.085; O -1.465 1.405 0.331; H -1.951 1.768 -0.470; H -1.142 -2.161 -0.657; H -0.567 0.094 2.588; H 0.546 -0.363 -2.507; H -0.104 1.113 -2.418; H -1.531 -1.957 0.876; H -1.055 2.164 0.810; H 0.957 0.425 2.383; O 1.871 -5.356 0.946; H 0.957 -5.511 0.613; H 2.258 -4.779 0.257; O 1.281 4.564 -1.875; H 0.514 4.907 -1.363; H 1.877 4.220 -1.180; O -2.746 2.261 -1.815; H -2.985 1.402 -2.235; H -3.576 2.745 -1.684; O -0.896 5.074 -0.191; H -0.507 4.412 0.420; H -1.648 4.616 -0.597; O -0.695 -5.345 -0.179; H -1.332 -5.043 0.485; H -0.430 -4.530 -0.658; O -0.226 2.551 -2.995; H -1.126 2.744 -2.661; H 0.366 3.232 -2.586; O 1.152 -3.066 2.368; H 1.329 -2.419 1.659; H 1.430 -3.928 1.978; O -1.537 -2.728 2.256; H -0.572 -2.946 2.363; H -1.996 -3.580 2.206; O 4.289 -0.059 1.050; H 3.609 0.485 1.490; H 4.109 0.069 0.095; O 3.512 0.591 -1.668; H 3.087 -0.193 -2.067; H 2.764 1.041 -1.225; O -1.496 -2.862 -3.775; H -2.032 -2.072 -3.575; H -0.871 -2.919 -3.025; O -2.795 -0.365 -2.747; H -3.193 -0.829 -1.994; H -1.845 -0.274 -2.503"}, {"species": "[Ru(SO₄)₂(OH)(H₂O)₃]²⁻", "spin": "doublet", "spins_tried": ["doublet", "quartet"], "ωB97M-V_⟨S²⟩": 0.753, "coordination_number": 6, "shape": "octahedral", "opposite_each_other": ["H₂O and OH", "H₂O and sulfuryl O of SO₄", "H₂O and sulfuryl O of SO₄"], "bonds_to_the_centre": [{"donor": "sulfuryl O of SO₄", "B3LYP-D4_lengths_Å": [2.05, 2.091], "ωB97M-V_bond_orders": [0.43, 0.37]}, {"donor": "OH", "B3LYP-D4_lengths_Å": [1.936], "ωB97M-V_bond_orders": [0.72]}, {"donor": "H₂O", "B3LYP-D4_lengths_Å": [2.092, 2.123, 2.13], "ωB97M-V_bond_orders": [0.34, 0.31, 0.29]}], "ωB97M-V_charges_e": {"Ru": 1.3, "SO₄, on average": -1.53, "H₂O, on average": 0.09, "OH": -0.51}, "ωB97M-V_spin_on_the_centre": 0.86, "most_positive_proton": {"on": "O", "ωB97M-V_charge_e": 0.434, "B3LYP-D4_bond_length_Å": 0.972}, "ωB97M-V_levels_eV": {"highest filled": -8.85, "lowest empty": -0.178}, "ωB97M-V_dipole_D": 15.54, "ωB97M-V_SMD_solvation_energy_kJ_per_mol": -803.5, "B3LYP-D4_zero_point_energy_kJ_per_mol": 331.6, "symmetry_number": 1, "searched": {"relaxations by the learned potential": 1232, "constitutions ranked by DFT": 101, "forms that DFT began to relax": 37}, "other_forms": [{"form": "[Ru(SO₄)₂(OH)(H₂O)₂]²⁻", "spin": "doublet", "shape": "octahedral", "donors": {"sulfuryl O of SO₄": 3, "H₂O": 2, "OH": 1}, "free_energy_above_it_with_no_outer_waters_kJ_per_mol": {"ωB97M-V": 9.1, "PBE0-D3(BJ)": 10.6, "r²SCAN-D4": 11.3, "LC-ωPBE-D3(BJ)": 9.0}}], "B3LYP-D4_harmonic_wavenumbers_cm⁻¹": "41 53 79 116 122 144 149 171 185 203 212 217 240 262 275 279 286 324 383 386 396 422 429 447 456 472 481 568 573 580 601 608 622 637 642 737 741 873 888 899 918 955 980 986 993 1021 1071 1082 1159 1165 1586 1592 1616 3053 3170 3289 3323 3742 3764 3772", "B3LYP-D4_atoms_Å": "Ru 0.000 0.000 0.000; O -1.591 0.806 -1.091; S -2.950 1.084 -0.447; O -2.744 2.049 0.661; O -3.462 -0.205 0.097; O -3.830 1.619 -1.482; O 1.111 1.569 -0.711; S 2.288 2.187 0.070; O 2.854 3.235 -0.771; O 3.266 1.105 0.345; O 1.740 2.716 1.340; O 1.645 -0.834 1.053; O -0.440 1.202 1.703; O -1.286 -1.469 0.750; O 0.459 -1.128 -1.506; H -0.307 -1.218 -2.097; H 1.878 -1.711 0.705; H -1.174 -1.645 1.699; H 0.285 1.877 1.771; H 2.427 -0.241 0.862; H -1.286 1.682 1.502; H -2.223 -1.131 0.614", "its_clusters_with_outer_waters": [{"hydrogen_bonds_given_to_the_outer_waters": 3, "hydrogen_bonds_taken_from_them": 12, "ωB97M-V_charge_on_them_e": -0.38, "B3LYP-D4_bonds_to_the_centre_Å": {"sulfuryl O of SO₄": [2.069, 2.085], "OH": [1.945], "H₂O": [2.078, 2.122, 2.125]}, "ωB97M-V_chemical_potential_less_that_with_no_outer_waters_kJ_per_mol": -7.6}], "the_first_cluster's_B3LYP-D4_atoms_Å": "Ru 0.000 0.000 0.000; O -1.297 1.308 -0.978; S -2.496 1.944 -0.289; O -1.998 2.797 0.819; O -3.340 0.858 0.282; O -3.219 2.714 -1.300; O 1.548 1.243 -0.583; S 2.757 1.583 0.271; O 3.648 2.418 -0.524; O 3.412 0.310 0.683; O 2.264 2.292 1.483; O 1.311 -1.331 1.005; O -0.144 1.096 1.815; O -1.635 -1.138 0.589; O 0.191 -1.009 -1.652; H -0.608 -0.961 -2.226; H 1.482 -2.125 0.411; H -1.464 -1.559 1.482; H 0.709 1.572 1.967; H 2.188 -0.877 1.069; H -0.830 1.801 1.704; H -2.415 -0.523 0.647; O -3.995 0.841 -3.344; H -3.710 1.580 -2.769; H -4.497 0.259 -2.727; O -3.000 -2.731 -1.305; H -2.993 -3.691 -1.174; H -2.435 -2.354 -0.598; O 5.216 0.240 2.811; H 4.584 0.201 2.059; H 4.901 -0.429 3.437; O -0.675 -2.145 2.830; H -0.736 -3.107 2.932; H 0.208 -1.983 2.434; O 1.729 -3.110 -0.901; H 1.098 -2.510 -1.371; H 2.608 -2.717 -1.115; O 3.991 -1.539 -1.441; H 3.889 -0.923 -0.687; H 3.478 -1.106 -2.165; O 2.265 -0.379 -3.269; H 2.142 -0.917 -4.065; H 1.478 -0.585 -2.696; O -5.017 -0.750 -1.274; H -4.450 -1.548 -1.320; H -4.510 -0.152 -0.681; O 4.346 2.853 3.345; H 4.733 1.949 3.315; H 3.533 2.754 2.807; O 5.599 3.900 1.018; H 5.269 3.619 1.899; H 4.994 3.442 0.403; O 0.378 4.370 0.720; H 1.045 3.716 1.003; H -0.457 3.862 0.691; O -2.000 -1.151 -3.386; H -2.626 -0.392 -3.411; H -2.422 -1.794 -2.777"}], "run_times": ["a search by a learned potential (OrbMol-v2, with a cheap continuum), with single points by B3LYP-D4 in C-PCM water in PySCF, 4 runs (23 to 26 atoms): 624 to 1,039 s each on 16 vCPUs (AMD EPYC, Intel Xeon).", "relaxation of the likeliest forms by B3LYP-D4 in C-PCM water, in PySCF, 15 runs (20 to 23 atoms): 560 to 3,510 s each on 16 vCPUs (AMD EPYC, Intel Xeon).", "a search by a learned potential (OrbMol-v2, with a cheap continuum), with single points and forces by B3LYP-D4 in C-PCM water in PySCF, 6 runs (22 to 23 atoms): 830 to 1,630 s each on 16 vCPUs (AMD EPYC).", "a search by a learned potential (OrbMol-v2, with a cheap continuum and a closed-shell stand-in for the centre), with single points by B3LYP-D4 in C-PCM water in PySCF, 2 runs (23 atoms): 996 to 1,578 s each on 16 vCPUs (AMD EPYC).", "a search by a learned potential (OrbMol-v2, with a cheap continuum and a closed-shell stand-in for the centre), with single points and forces by B3LYP-D4 in C-PCM water in PySCF, 6 runs (22 to 23 atoms): 1,295 to 2,486 s each on 16 vCPUs (AMD EPYC).", "a search by a learned potential (OrbMol-v2, with a cheap continuum), with single points by B3LYP-D4 in C-PCM water in PySCF (3 atoms): 18 s on 8 vCPUs (AMD EPYC).", "relaxation of the likeliest forms by B3LYP-D4 in C-PCM water, in PySCF (3 atoms): 17 s on 4 vCPUs (AMD EPYC).", "vibrations by B3LYP-D4 in C-PCM water, in PySCF (3 atoms): 5 s on 4 vCPUs (AMD EPYC).", "def2-TZVPD single points in PySCF, in four functionals in SMD water, and in ωB97M-V also in C-PCM and a vacuum, 4 runs (3 to 17 atoms): 11 to 1,437 s each on 4 vCPUs (AMD EPYC, Intel Xeon).", "def2-TZVPD single points in PySCF, in four functionals in SMD water, and in ωB97M-V also in C-PCM and a vacuum, 31 runs (19 to 23 atoms): 700 to 1,357 s each on 8 vCPUs (AMD EPYC, Intel Xeon).", "vibrations by B3LYP-D4 in C-PCM water, in PySCF, 2 runs (22 to 23 atoms): 616 to 957 s each on 32 vCPUs (AMD EPYC).", "vibrations by B3LYP-D4 in C-PCM water, in PySCF, 2 runs (19 to 20 atoms): 919 to 1,282 s each on 16 vCPUs (AMD EPYC, Intel Xeon).", "a search of outer waters by a learned potential (OrbMol-v2, with a cheap continuum), 2 runs (58 to 59 atoms): 743 to 1,246 s each on 32 vCPUs (AMD EPYC, Intel Xeon).", "relaxation with outer waters by B3LYP-D4 in C-PCM water, in PySCF, 4 runs (58 to 59 atoms): 2,561 to 5,930 s each on 32 vCPUs (AMD EPYC, Intel Xeon).", "a search of outer waters by a learned potential (OrbMol-v2, with a cheap continuum), with a closed-shell stand-in for the centre, 2 runs (58 to 59 atoms): 1,680 to 2,078 s each on 32 vCPUs (AMD EPYC).", "vibrations with outer waters by B3LYP-D4 in C-PCM water, in PySCF, 12 runs (58 to 59 atoms): 2,434 to 3,715 s each on 32 vCPUs (AMD EPYC, Intel Xeon).", "def2-TZVPD single points in PySCF, in three functionals in SMD water, 2 runs (58 to 59 atoms): 1,632 to 1,939 s each on 32 vCPUs (AMD EPYC)."]}